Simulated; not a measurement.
{"property": "adsorption energy", "adsorbate": "Ta(NMe2)5", "adsorbate_name": "pentakis(dimethylamido)tantalum", "adsorbate_formula": "C10H30N5Ta", "surface": "bare W(110)", "series": ["Adsorption of compounds of Ta on bare W(110), changing the ligands", "Adsorption of Ta(NMe2)5 on the close-packed faces of bare metals, changing the metal", "Adsorption of Ta(NMe2)5 on the metals, nitrides and oxides that meet in selective deposition, changing the surface"], "definition": "The energy of the slab with one adsorbate, less those of the relaxed clean slab and the free adsorbate, so that a negative one means binding. It has no zero-point, thermal or spin–orbit term.", "method": "Plane-wave PAW DFT, with a dipole correction and Gaussian smearing of 0.2 eV, extrapolated to none. r²SCAN+rVV10 relaxed the slabs at a cutoff of 570 eV with a Γ-centred 3×3 mesh. rev-vdW-DF2 and vdW-DF2 each relaxed the lowest structure and its references again, with no search of its own (so a looser form may be lower in it) and with the slab scaled to its own lattice, at 510 eV (570 for vdW-DF2). The free adsorbate is in a box, at Γ with 0.01 eV of smearing, relaxed from a conformer that the learned potential OrbMol chose. The DFT code's cutoffs are the middle of a smooth edge, and its single points have its search for lower electronic states. The slab's runs have no spin.", "slab": "The slab was cut from the bulk crystal, with 4 atomic layers. The lowest 2 are held at the bulk's places. Its cell has 64 W, and one adsorbate on one side, which is 0.88 per nm².", "search": "The learned potential PET-MAD with D3 and another learned potential proposed poses from 240 starts and 48 further moves. DFT took a few steps in 8 trials, and went on to relax 3. The search was for the whole molecule, and didn't look for its reactions, whose products may lie much lower. Starts were put in contact, so a barrier may lie between the gas and a structure here.", "known_errors": "Against 16 measured energies of NH₃ and small organic molecules on Cu, Ag, Au and Pt, r²SCAN+rVV10 failed our check. It missed them by 0.22 eV on average (31% of their mean), always binding too strongly, and changes between like cases by 0.22 eV (42%). The other methods' errors in the energies were 11% in rev-vdW-DF2, 34% in vdW-DF2 and 55% in RPBE (4 cases). None of those adsorbates had Ta. Against the RPA on its own structures, on Cu, Ru, Mo and TiN, r²SCAN+rVV10 bound molecules more strongly by 0.42 eV on average (44%, in 38 cases), and atoms and radicals by 0.45 eV (12%, in 17). rev-vdW-DF2 did so by 21% and 13%. In 70 random cases, two searches that were at least as thorough as this one differed by over 0.05 eV in five (by up to 1.2 eV, or about 50%), and in a sixth only one of them found a minimum with the molecule whole. So a lower structure is missed in a few per cent or more. In 25 cases, 1.3 to 2 times the area moved the energy by 0.02 eV on average (1%), and 0.19 at most. On ten metallic faces two more held layers moved CO's and O's energies by 0.06 eV on average (2%), and by 0.13 at most.", "doubts": ["Some of these results are doubtful; see the notes after them."], "adsorption_energy_eV": {"r²SCAN+rVV10": -2.65, "rev-vdW-DF2": -2.12, "vdW-DF2": null}, "why_null": {"vdW-DF2": "It didn't keep this form in that functional. It is split into C8H24N4Ta (bonded to the surface's W) and C2H6N (bonded to the surface's W). Within the adsorbate 1 Ta–N bond opened."}, "agreement": "The 2 functionals agree on the sign. They span 0.53 eV, or 20% of r²SCAN+rVV10's value.", "lower_product_from_another_start": {"about": "So in r²SCAN+rVV10 the whole adsorbate is at best metastable. The barrier to this wasn't calculated and may be high, and other products may lie lower.", "binding": "It is split into C8H24N4Ta (bonded to the surface's W) and C2H6N (bonded to the surface's W). Within the adsorbate 1 Ta–N bond opened.", "energy_from_the_same_zero_eV": {"r²SCAN+rVV10": -3.56, "rev-vdW-DF2": -3.04, "vdW-DF2": -0.93}}, "in_r²SCAN+rVV10": {"geometry": {"about": "A bond here is a distance within 0.4 Å of the sum of two covalent radii, or 0.3 Å with H.", "binding": "Its Ta is bonded to 3 W of the surface; 3 of its N are each bonded to 1 W of the surface; 2 of its H are each bonded to 1 W of the surface; 1 of its C is bonded to 1 W of the surface.", "bonds_to_the_surface": {"adsorbate Ta (which had bonds to 5 N) to surface W": {"ang": [2.93, 3.12, 3.51], "bond_index_ICOBI": [0.42, 0.29, null]}, "adsorbate N (which had bonds to 2 C and 1 Ta) to surface W": {"ang": [2.19, 2.26, 2.3], "bond_index_ICOBI": [0.51, 0.41, 0.39]}, "adsorbate H (which had bonds to 1 C) to surface W": {"ang": [2.07, 2.21], "bond_index_ICOBI": [0.07, 0.06]}, "adsorbate C (which had bonds to 3 H and 1 N) to surface W": {"ang": [2.63], "bond_index_ICOBI": [0.1]}}, "height_of_its_lowest_N_over_the_outermost_W_ang": 2.29, "its_most_changed_bonds_free_and_adsorbed_ang": {"Ta–N": [[2.042, 2.541], [1.985, 2.239], [2.026, 2.173], [2.042, 2.067]], "C–H": [[1.091, 1.127], [1.099, 1.131], [1.101, 1.124], [1.099, 1.076]], "C–N": [[1.453, 1.427], [1.444, 1.463], [1.448, 1.464], [1.453, 1.469]]}, "largest_move_in_the_slab_but_for_H_ang": {"W": 0.2}, "shortest_distance_to_its_periodic_images_ang": 3.15}, "parts_of_the_energy_eV": {"straining_the_slab": 0.61, "straining_the_adsorbate": 4.5, "between_its_periodic_images_without_the_slab": -0.07, "joining_the_two_in_those_shapes": -7.69}, "rVV10's_term_within_the_whole_eV": -1.73, "bader_charges_e": {"net_on_the_adsorbate's_atoms": -0.89, "at_its_closest_bonds_before_and_after": {"adsorbate N (which had bonds to 2 C and 1 Ta)": [-1.21, -1.19], "adsorbate Ta (which had bonds to 5 N)": [2.64, 2.17], "adsorbate C (which had bonds to 3 H and 1 N)": [0.4, 0.24], "adsorbate H (which had bonds to 1 C)": [0.0, -0.08]}}, "dipole_of_the_free_adsorbate_debye": 0.68, "work_function_clean_and_covered_eV": [4.99, 3.1], "d_band_centre_of_the_clean_site_from_the_fermi_level_eV": {"W": 0.0}, "other_relaxed_structures": [{"binding": "3 of its N are each bonded to 1 W of the surface; 2 of its H are each bonded to 1 W of the surface; 2 of its C are each bonded to 1 W of the surface.", "closest_bonds": ["adsorbate N (which had bonds to 2 C and 1 Ta) to surface W, 2.25 Å", "adsorbate N (which had bonds to 2 C and 1 Ta) to surface W, 2.27 Å"], "energy_from_the_same_zero_eV": -2.22}], "structure": {"about": "In Å, from the slab's nearest atom, with z along the outward normal.", "cell_ang": [[10.951, 0.0, 0.0], [-3.65, 10.325, 0.0], [0.0, 0.0, 31.0]], "adsorbate": ["Ta -1.95 1.39 2.56", "C -2.41 -1.77 2.71", "N -3.01 -0.49 2.35", "C -4.38 -0.59 2.85", "H -3.02 -2.60 2.31", "H -1.39 -1.87 2.33", "H -2.38 -1.91 3.80", "H -4.94 0.32 2.67", "H -4.38 -0.77 3.94", "H -4.92 -1.43 2.38", "C -3.93 4.01 2.94", "N -4.10 2.72 2.25", "C -5.52 2.46 2.46", "H -4.50 4.80 2.41", "H -2.90 4.31 3.01", "H -4.34 3.96 3.95", "H -5.82 2.36 3.51", "H -5.89 1.55 1.94", "H -6.12 3.34 2.09", "C -0.54 -0.31 4.77", "N -0.49 0.20 3.40", "C 0.62 -0.45 2.77", "H -1.49 -0.06 5.25", "H 0.28 0.10 5.38", "H -0.43 -1.40 4.78", "H 1.54 -0.40 3.38", "H 0.96 0.06 1.83", "H 0.46 -1.52 2.56", "C -0.59 4.40 2.63", "N -0.40 2.99 2.30", "C 0.99 2.73 2.68", "H -1.49 4.83 2.17", "H 0.27 5.01 2.30", "H -0.70 4.55 3.71", "H 1.69 3.32 2.02", "H 1.22 3.12 3.68", "H 1.25 1.68 2.66", "C -1.32 2.56 5.38", "N -2.32 2.03 4.47", "C -3.55 1.84 5.21", "H -0.34 2.57 4.92", "H -1.58 3.59 5.69", "H -1.26 1.96 6.30", "H -3.42 1.08 5.99", "H -3.87 2.76 5.72", "H -4.36 1.51 4.56"], "nearest_atoms_of_the_slab": ["W 0.00 0.00 0.00", "W -3.56 2.54 0.14", "W 1.91 2.55 -0.05", "W -6.35 2.55 -0.04", "W -0.86 2.58 0.12", "W -1.78 5.17 -0.08", "W -2.75 -0.07 0.10", "W -4.51 5.15 -0.07", "W 0.98 5.16 -0.11", "W -1.77 -2.65 -0.05", "W 2.77 -0.05 -0.10", "W -5.47 -0.08 -0.11", "W -4.54 -2.65 -0.11", "W 0.96 -2.61 -0.08", "W -7.24 5.13 -0.08", "W -7.28 -2.60 -0.07"]}}, "as_the_other_functionals_relaxed_it": {"rev-vdW-DF2": {"lattice_longer_by_percent": 0.3, "binding": "3 of its N are each bonded to 1 W of the surface; 1 of its H is bonded to 1 W of the surface; 1 of its C is bonded to 1 W of the surface; its Ta is bonded to 1 W of the surface.", "bond_from_its_N_to_W_ang": 2.2}}, "orbital_levels_from_the_vacuum_eV": {"about": "An empty level within 1.2 eV of the vacuum is left out.", "r²SCAN+rVV10": {"free_adsorbate": {"highest_filled": -4.47}}}, "notes_on_the_results": {"doubts": ["It counts as whole, but has 1 Ta–N bond stretched by over 18%, and so has gone part of the way to a reaction."]}, "runs_below": "They are those on the slab with its adsorbate, and any that ran out of memory. The references' had like inputs, and are left out with their warnings. The first steps were stopped after six on purpose, which the DFT code can call a failure.", "run_times": ["run in the DFT code that needed more memory, 8 runs: 96 to 1,266 s each on 8 vCPUs (AMD EPYC, Intel Xeon).", "relaxations with a learned potential, and not DFT (110 atoms): 59 s on one shared H100.", "search for poses with the learned potential PET-MAD-S 1.6.0 and D3 (110 atoms): 1,881 s on 16 vCPUs (AMD EPYC).", "r²SCAN+rVV10 first steps from several poses in the DFT code, 2 runs (110 atoms): 1,423 to 2,197 s each on 16 vCPUs (AMD EPYC).", "r²SCAN+rVV10 relaxation, 3 runs (110 atoms): 547 to 1,737 s each on 16 vCPUs (AMD EPYC).", "r²SCAN+rVV10 single point, 3 runs (110 atoms): 365 to 777 s each on 16 vCPUs (AMD EPYC).", "rev-vdW-DF2 relaxation, 2 runs (110 atoms): 954 to 2,974 s each on 8 vCPUs (AMD EPYC, Intel Xeon).", "rev-vdW-DF2 single point, 2 runs (110 atoms): 68 to 95 s each on 16 vCPUs (AMD EPYC).", "vdW-DF2 relaxation, 2 runs (110 atoms): 913 to 1,574 s each on 16 vCPUs (AMD EPYC, Intel Xeon).", "vdW-DF2 single point, 2 runs (110 atoms): 91 to 106 s each on 16 vCPUs (AMD EPYC)."]}